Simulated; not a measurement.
{"formula": "AgCuAl2Te4", "space_group": "I-4", "property": "point defect", "of": {"defect": "interstitial Te"}, "method": {"name": "HSE06 supercell at one k-point, with the atoms held where r²SCAN+rVV10 left them after a search in PBEsol, and corrected for its size", "program": "VASP 6.6.1, with our DFT code for the band gap and the permittivities, and pydefect 0.10.1 for the correction", "known_error": "This sort of defect wasn't checked systematically, but donors' levels deeper than 0.1 eV were 0.3 eV from measured ones on average, and anion vacancies' 0.5 eV."}, "notes": ["Charges from +2 to −2 were calculated, in a supercell of 48 atoms whose images lie 11.5 Å apart. There, at one mean-value k-point, away from Γ, VASP relaxed 17 defect structures with PBEsol, and then, with r²SCAN+rVV10, the best at each charge that the defect held. A relaxation stops, often at its first step in the second functional, once it is predicted to gain under 4 meV more in the first or 8 meV in the second, and that gain is counted. One that runs out of steps may have up to 50 meV left. The size correction (after Kumagai and Oba) uses a static permittivity of 9.7 to 9.9 by axis.", "Each charge's spin was chosen in PBEsol, at a k-point that splits degenerate levels, so a higher one may be the true one. Only its likeliest places were calculated, so a lower one may have been missed. Only the nearest neighbours are listed, so longer bonds may be left out.", "The remaining notes are on the crystal's structure and ground state.", "r²SCAN+rVV10 puts Cu's and Ag's filled d levels too high, so such a compound's gap is typically 0.6 to 1.1 eV too narrow, and can close.", "With spin–orbit coupling a gap in r²SCAN+rVV10 is usually too narrow, so it needn't be nearer the real one than the gap without."], "caution": "Some of these results are doubtful; see the notes after them.", "values": {"host_band_gap_eV": 2.12, "stable_charges": [1, 0, -2], "transition_levels": [{"charges": "+1/0", "above_valence_band_eV": 0.13, "below_conduction_band_eV": 1.99}, {"charges": "0/-2", "above_valence_band_eV": 1.95, "below_conduction_band_eV": 0.17}]}, "structure": {"cell": {"a": 6.16, "c": 12.05}, "sites": [["Ag", "2a", 0, 0, 0], ["Cu", "2c", 0, 0.5, 0.25], ["Al", "2b", 0, 0, 0.5], ["Al", "2d", 0, 0.5, 0.75], ["Te", "8g", 0.2372, 0.2445, 0.3692]], "relaxed_in": "r²SCAN+rVV10", "starting_structure": "a calculated one from the Open Quantum Materials Database"}, "ground_state": {"method": "r²SCAN+rVV10", "program": "our DFT code", "energy_above_hull_meV_per_atom": 7, "magnetic_order": "none"}, "notes_on_the_results": {"notes": ["VASP then ran HSE06 on six of the defect's structures and on the perfect cell, with the atoms held. Those are the states that were stable in r²SCAN or might become so, and the hybrid hasn't tested any other charge. The valence-band top is the perfect cell's highest level, moved by r²SCAN's step from its k-point to the true top, and the gap of 2.1 eV is HSE06's by our DFT code. These values leave out spin–orbit coupling, which narrows the ground state's gap by 0.14 eV.", "As the Fermi level rises through the gap, the defect's charge goes from +1 to 0, then −2. (+1/0) lies 0.13 eV above the valence-band top and 1.99 eV below the conduction-band bottom. (0/−2) lies 1.95 eV above the valence-band top and 0.17 eV below the conduction-band bottom. It takes more than one electron at once (negative U), and there the charge −1 lies 0.16 eV higher.", "Counting from the valence-band top, the study from r²SCAN+rVV10's energies, in the same gap, has (+1/0) at 0.33 eV; (0/−2) at 1.93 eV.", "At a charge of −2, it has 1 Cu at 2.55 Å, 2 Al at 2.68 to 2.77 Å and 1 Ag at 2.83 Å, and one Te atom has moved 1.3 Å away from it. At a charge of 0, it has 2 Al at 2.51 to 2.93 Å, 1 Te at 2.77 Å and 1 Ag at 3.22 Å, and one Te atom has moved 1.2 Å away from it. At a charge of +1, with one unpaired electron and 72% of the atoms' spin on three Te and one Ag, it has 2 Al at 2.54 to 3.03 Å, 1 Te at 2.77 Å and 1 Ag at 2.91 Å, and one Te atom has moved 1.2 Å away from it.", "That near the conduction-band bottom, and at so high a charge, (0/−2) may not lie in the gap at all, given the error of the correction for the cell's size."]}, "run_times": {"this_property": ["Our DFT code, r²SCAN single point, 2 runs (8 atoms): 10 s (36 k-points) and 19 s (200 k-points) on 4 vCPUs (AMD EPYC).", "Our DFT code, r²SCAN single point with band energies, 3 runs (8 atoms): from 14 s (36 k-points, bands at 18 k-points) to 20 s (36 k-points, bands at 62 k-points) on 4 vCPUs (AMD EPYC), summing to 48 s.", "Our DFT code, HSE06 single point with band energies (8 atoms, 4×4×4 k-mesh, bands at 2 k-points): 80 s on 16 vCPUs (AMD EPYC).", "Our DFT code, r²SCAN DFPT Γ-point phonons, permittivity and Born charges with their ground state (8 atoms, 75 k-points, 6×6×6 k-mesh for the density and further k-points of its own for the field's response): 62 s on 16 vCPUs (AMD EPYC).", "pydefect, finite-size charge corrections, 26 runs: 1 to 4 s each on 4 vCPUs (AMD EPYC), summing to 59 s.", "Its runs, timed or not, include those on the perfect crystal, and the semilocal search for the defect's structures."]}}